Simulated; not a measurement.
{"formula": "Rb2Sb4O11", "space_group": "C2/m", "property": "orbital make-up of the electronic states", "method": {"name": "r²SCAN, with Löwdin's projections of the states", "program": "our DFT code", "known_error": "In our tests on 61 crystals, our DFT code and VASP agreed within 0.05 eV on a centre and 1 point on a share nine times in ten, but another choice of orbitals often changes a share by 10 to 60% of itself, and typically moves a centre by 0.1 eV, or by 0.3 for an early metal's d and 0.7 for a metal's p."}, "notes": ["Our DFT code projects the states on free atoms' orbitals, made orthogonal by Löwdin's method, and our own script averages over energy, so counts and shares are approximate.", "A shell's centre is the mean energy of the middle 80% of its filled states, over all its element's atoms, and its marks are the means around their 10% and 90% points. Its count includes its share of the bonds, so a formally empty shell has one too.", "What a shell has below the lowest energy that is counted, as in the 2s bands of N, O and F, is left out, so its count can be short.", "Energies are from the valence-band top, and states are counted down to −12 eV, or −17 for Rb 4p and Sb 5s. A shell may have gaps between its marks, so its centre is a mean and needn't be a level. Weight in a distant band can pull a mark far out, and the centre too.", "The shares of the highest filled and the lowest empty state are means over any states that are degenerate with them. Those within 0.3 eV can differ, since a flatter band nearby can outweigh that state.", "The rest of the states lies in shells that aren't named, such as most elements' outer s, or in no orbital, as between the atoms. At the lowest empty state it is so large that the named shells are a poor description. Most metals' empty p shells aren't projected on, so their neighbours' counts and shares take in part of that weight.", "These states are calculated without spin–orbit coupling, which would split Rb 4p and Sb 5p.", "The remaining notes are on the crystal's structure and ground state.", "The gap in r²SCAN is typically 20 to 30% too narrow, by our tests."], "values": {"filled_shells": {"Rb 4p": {"electrons_per_atom": 6.0, "centre_eV": -8.43, "lower_mark_eV": -8.8, "upper_mark_eV": -8.2}, "Sb 5s": {"electrons_per_atom": 0.7, "centre_eV": -7.81, "lower_mark_eV": -9.1, "upper_mark_eV": -4.9}, "Sb 5p": {"electrons_per_atom": 1.1, "centre_eV": -4.26, "lower_mark_eV": -6.4, "upper_mark_eV": -2.3}, "O 2p": {"electrons_per_atom": 5.1, "centre_eV": -1.98, "lower_mark_eV": -5.8, "upper_mark_eV": -0.3}}, "shares_within_0.3_eV_of_the_valence_band_top_percent": {"O 2p": 98, "the rest": 2}, "shares_within_0.3_eV_of_the_conduction_band_bottom_percent": {"Sb 5s": 35, "O 2p": 27, "Sb 5p": 2, "the rest": 36}, "shares_of_the_highest_filled_state_percent": {"O 2p": 98, "the rest": 2}, "shares_of_the_lowest_empty_state_percent": {"Sb 5s": 35, "O 2p": 24, "Sb 5p": 2, "the rest": 40}}, "structure": {"cell": {"a": 19.616, "b": 7.604, "c": 7.243, "beta": 95.33}, "sites": [["Rb", "4i", 0.0092, 0, 0.2558], ["Rb", "4i", 0.2359, 0, 0.0075], ["Sb", "4i", 0.4243, 0, 0.383], ["Sb", "4i", 0.4284, 0, 0.9016], ["Sb", "8j", 0.1745, 0.2431, 0.4366], ["O", "4g", 0, 0.3295, 0], ["O", "4i", 0.1609, 0, 0.3608], ["O", "4i", 0.3333, 0, 0.4902], ["O", "4i", 0.3832, 0, 0.1322], ["O", "4i", 0.4768, 0, 0.6547], ["O", "8j", 0.0888, 0.2462, 0.5699], ["O", "8j", 0.1285, 0.3032, 0.1913], ["O", "8j", 0.2366, 0.213, 0.6663]], "relaxed_in": "r²SCAN", "starting_structure": "a measured one from the Crystallography Open Database"}, "ground_state": {"method": "r²SCAN", "program": "our DFT code", "energy_above_hull_meV_per_atom": 0, "magnetic_order": "none"}, "notes_on_the_results": {"notes": ["The highest energy at which Rb 4p holds most of the states is −8.07 eV, with no empty range between that and the next filled states."]}, "run_times": {"this_property": ["Our DFT code, r²SCAN single point with density of states (34 atoms, 4×4×4 k-mesh, 8×8×8 k-mesh for the density of states): 1.8 min on 16 vCPUs (AMD EPYC)."]}}